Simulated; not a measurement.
{"formula": "Na2SO4", "space_group": "Fddd", "property": "relaxed structure and ground state", "method": {"name": "r²SCAN0", "program": "dft", "in_general": "The crystal is relaxed with density functional theory in a plane-wave PAW code, using r²SCAN0, a hybrid of r²SCAN with a quarter of exact exchange, with spin. DFT starts from a learned potential's guess (PET-MAD or PET-OMat) where that lies near the starting structure, and from the starting structure too where the guess goes far. A few collinear magnetic orders are tried wherever a moment survives, and the relaxation keeps the starting symmetry unless such an order lowers it. All this is at 0 K, for perfectly ordered crystals, without zero-point energy, spin–orbit coupling, a Hubbard U or long-range dispersion forces. Here r²SCAN relaxes each crystal first and searches its magnetic orders. r²SCAN0 then relaxes it again on a coarser k-mesh, and its energy is corrected to the usual mesh by the change that r²SCAN shows between the two. In HSE06, where we tested it, that leaves an error of about 2 meV per atom in an insulator, and up to 20 in a metal. Where both functionals give a crystal no moments and a gap of over 0.15 eV, and r²SCAN shows that the coarser mesh displaces its structure, that is corrected in the same way."}, "structure": {"origin_choice": 2, "cell": {"a": 5.826, "b": 9.686, "c": 12.186}, "sites": [["Na", "16f", 0.125, 0.4402, 0.125], ["S", "8a", 0.125, 0.125, 0.125], ["O", "32h", 0.0206, 0.2854, 0.4431]], "relaxed_in": "r²SCAN0", "starting_structure": "a measured one from the Crystallography Open Database", "before_relaxation": {"space_group": "Fddd", "origin_choice": 2, "cell": {"a": 5.868, "b": 9.829, "c": 12.302}, "sites": [["Na", "16f", 0.125, 0.4416, 0.125], ["S", "8a", 0.125, 0.125, 0.125], ["O", "32h", 0.0207, 0.2862, 0.4428]]}}, "values": {"volume_Å3_per_atom": 12.28, "density_g_per_cm3": 2.74, "formation_energy_eV_per_atom": -2.004, "band_gap_eV": 8.37, "least_direct_gap_eV": 8.4, "magnetic_order": "none"}, "measured": ["Measured at an unlisted temperature: a = 5.868 Å, b = 9.829 Å and c = 12.302 Å (Hawthorne and Ferguson, The Canadian Mineralogist 13, 181, 1975; COD 9004092). The relaxed volume is 3.1% smaller. In the measured cell, the relaxed fractional coordinates put every atom within 0.02 Å of its measured place."], "notes_on_the_results": {"notes": ["Relaxed Na₂SO₄: space group Fddd, 14 atoms in the primitive cell, 12.28 Å³ per atom, 2.74 g/cm³", "Neighbours: Na has 6 O (2 at 2.31, 2 at 2.41 and 2 at 2.49 Å). S has 4 O at 1.47 Å. O has 1 S at 1.47 Å and 3 Na (1 at 2.31, 1 at 2.41 and 1 at 2.49 Å). The shortest Na–Na distance is 3.17 Å.", "Formation energy: −2.004 eV per atom, from bcc Na (space group Im-3m), orthorhombic S₈ (space group Fddd) and O₂ molecules.", "Magnetism: no moments.", "r²SCAN had relaxed the crystal to 12.48 Å³ per atom.", "Band gap (r²SCAN0): 8.37 eV, indirect, from a point near k = (0, 0.33, 0) to Γ. At their nearest, the two edges' k-points lie 0.22 Å⁻¹ apart. The least direct gap is 8.40 eV, at Γ. On this structure r²SCAN's gap is 6.06 eV, and its least direct gap is 6.09 eV. Here k is in the reciprocal axes of the conventional cell."]}, "run_times": {"this_calculation": ["r²SCAN single point, 4 runs (14 atoms): from 2 s (3×3×3 k-mesh) to 10 s (63 k-points, spin-polarised) on 4 vCPUs (AMD EPYC), summing to 24 s.", "r²SCAN relaxation (14 atoms, 63 k-points, 4 steps): 9 s on 4 vCPUs (AMD EPYC).", "r²SCAN0 relaxation (14 atoms, 3×3×3 k-mesh, 5 steps): 47 s on 16 vCPUs (AMD EPYC).", "r²SCAN single point with band energies, 2 runs (14 atoms, 63 k-points): 4 s (bands at 18 k-points) and 7 s (bands at 72 k-points) on 4 vCPUs (AMD EPYC).", "r²SCAN0 single point with band energies (14 atoms, 32 k-points, bands at 2 k-points): 20 s on 16 vCPUs (AMD EPYC).", "Together these used 21 vCPU-minutes."]}}